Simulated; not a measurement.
{"formula": "Ca2YScSe4", "space_group": "P2/m", "property": "Bader charges", "method": {"name": "r²SCAN, with Bader's analysis of the density", "program": "our DFT code", "known_error": "In our tests on over 100 crystals, our DFT code's and VASP's mean charges of an element differed by 0.01 e in the median, and by about 0.3 e at most, in perchlorates, where our DFT code's match a calculation with all the electrons."}, "notes": ["A Bader charge is not an oxidation state: in a salt it's usually smaller, and in an alloy it also counts how the atoms share the space.", "Our own script averages the atoms' charges, and gives any maximum of the density on a bond between two like atoms of a non-metal or metalloid to those atoms.", "Electrons between the atoms, as in an electride, count as an atom's unless the density has a maximum there."], "values": {"mean_charges_e": {"Ca": 1.43, "Y": 1.78, "Sc": 1.62, "Se": -1.56}, "mean_basin_volumes_Å3": {"Ca": 13.6, "Y": 15.8, "Sc": 12.3, "Se": 33.8}}, "structure": {"cell": {"a": 7.002, "b": 4.048, "c": 7.122, "beta": 109.18}, "sites": [["Ca", "1a", 0, 0, 0], ["Ca", "1e", 0.5, 0.5, 0], ["Y", "1f", 0, 0.5, 0.5], ["Sc", "1g", 0.5, 0, 0.5], ["Se", "2m", 0.2542, 0, 0.742], ["Se", "2n", 0.261, 0.5, 0.263]], "relaxed_in": "r²SCAN", "starting_structure": "a calculated one from the Alexandria database"}, "ground_state": {"method": "r²SCAN", "program": "our DFT code", "energy_above_hull_meV_per_atom": 40, "magnetic_order": "none"}, "run_times": {"this_property": ["Our DFT code, r²SCAN single point with Bader charges (8 atoms, 432 k-points): 13 s on 16 vCPUs (AMD EPYC)."]}}